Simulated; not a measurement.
{"title": "H₂O breaking the last Ge–Si back bond of (*Si)GeH₃, on Si(111), with one H on each top Si atom", "sort": "cleavage of the last back bond", "process": "chemical etching, by neutral molecules or atoms in a vacuum, with no ions, light or solvent", "equation": "(*Si)GeH₃ + H₂O(g) → *SiH + GeH₃(OH)(g)", "notation": "A star marks an atom that is bound to the rest of the solid, a dot a dangling bond, and (g) one molecule or atom in the gas.", "surface": "Si(111), with one H on each top Si atom. In place of one H, a further Ge atom with H, H and H was bound to the surface.", "molecules": ["H₂O, water"], "series": [{"series": "A molecule breaks one of a surface atom's bonds (the proton's relay: none; the surface: Si(111), with one H on each top Si atom; the site: 1; the bond: to *Si (a back bond); the atom's end groups: H₃; the atom's bonds to the solid: 1; the added atom: Ge)", "what_changes": "the etchant", "here": "H₂O"}, {"series": "A molecule breaks one of a surface atom's bonds (the etchant: H₂O; the proton's relay: none; the surface: Si(111), with one H on each top Si atom; the site: 1; the bond: to *Si (a back bond); the atom's bonds to the solid: 1; the added atom: Ge)", "what_changes": "the atom's end groups", "here": "H₃"}], "method": {"slab": "The slab was cut from the bulk crystal, with 3 bilayers and an H-capped back. The lowest bilayer and its H are held. For this record DFT relaxed all but the 27 held atoms of the slab's 75 (GeSi₅₄H₂₀), in a periodic cell of 11.53 by 11.53 Å at 120° (1.15 nm²) that is 27.5 Å high. The cell's sides and the held atoms' places were set beforehand, with our DFT code, another plane-wave PAW code.", "dft": "Plane-wave PAW DFT in VASP 6.6.1, with a cutoff of 500 eV, a 2×2 mesh of k-points shifted from Γ by 0.5 and 0.5 of a step, Gaussian smearing of 0.01 eV and a dipole correction. Each gas is one molecule in a box, at the same cutoff. The PAW datasets are VASP's Ge_d, H_GW, O_GW_new and Si, whose projectors are applied in real space on slabs. Structures were converged on r²SCAN+rVV10's own forces, to 0.03 eV/Å unless a doubt says otherwise, by our optimiser, in which a learned potential only chooses the next point. Each energy is then a single point from a fresh start, with its total moment held at a whole number. Where a closed shell on a slab had orbitals that polarise easily, or a narrow gap, a start with opposed moments was tried too, and a triplet if that won, if the gap was narrow or, in r²SCAN+rVV10, if one atom had filled and empty levels close together. A molecule with a small gap was tried at other total moments. Other methods began from r²SCAN+rVV10's moments, and on a slab kept an open shell's total. The lowest state is given, and that search can miss a lower one. The values in HSE06-D3(BJ), rev-vdW-DF2 and RPBE are such single points on r²SCAN+rVV10's structures, and not those methods' own minima or saddles. RPBE has no dispersion term, so can put a state that dispersion binds, as it does a large adsorbed molecule, far too high. Short launches in RPBE start each run, seed its spins, and print the charges of r²SCAN+rVV10's orbitals, which they then hold still. Their energies and forces, of which VASP can warn, aren't used. HSE06's exact exchange is on VASP's coarser grid (PRECFOCK = Fast), which by an estimate puts about 1% of such cases off by 0.02 to 0.05 eV, or over 10% of a small value.", "search": "Paths were searched with the potential PET-MAD (PET-MAD-S 1.6, learned from r²SCAN without spin), with D3(BJ) added. From 1 choice of reacting atoms it relaxed 111 poses with the bonds half made, tried to climb from 16 of them to saddles, and drove the bonds from 10 other starts, and found 26 paths, repeats included. 4 of the lowest paths were then tried in DFT. The record gives one that runs downhill from the gas if there is one, and otherwise the lowest, preferring those without side reactions. Each saddle has a negative curvature in DFT, and was followed down on both sides. A lower path, or another reaction altogether, may exist. Any barrier between the gas and the path's start wasn't searched for in DFT. Beside those counts, a second search from 30 new starts, with another learned potential, offered DFT two further paths. The lowest product was also sought by a second search, from new starts.", "clusters": "A value “on a cluster” is the slab's in HSE06-D3(BJ), plus the named method's less HSE06-D3(BJ)'s on H14GeOSi4, which is cut from each structure around the reacting atoms, with H on its 9 cut bonds. A gas is its own cluster. Those runs are PySCF's, all-electron and scalar-relativistic (X2C), with density fitting and no counterpoise correction. The functionals are in x2c-TZVPPall with added diffuse functions, and the VV10 and rVV10 terms are evaluated on densities that were converged without them. CCSD(T) is on restricted Hartree–Fock orbitals in x2c-TZVPPall, with a frozen core, and without the empty natural orbitals that MP2 and HSE06 hardly fill. MP2 adds those orbitals and the step to x2c-QZVPPall with diffuse functions, without extrapolating. Whatever the cluster leaves out, such as most of a molecule's binding by dispersion, stays the hybrid's. As a test of the cut, the change from r²SCAN+rVV10 to HSE06-D3(BJ) in the barrier differs by 0.01 eV between cluster and slab, or 1% of that value. In six steps of deposition, ωB97M-V's values on a cluster lay a mean 0.07 eV (6%) from its values on the whole slab in our DFT code, mostly binding more, and 0.19 eV (25%) for one adsorption.", "zero_point_terms": "They are harmonic, from the vibrations of 11 atoms at and around the reacting bonds, with all the others held. DFT's are from central differences of 0.03 Å, which soften the turning of an X–H, so that a free H₂'s or HF's reads up to about 200i cm⁻¹. "}, "known_errors": ["Where 17 saddles from the same search were set against experiments, mostly for small molecules on silicon and metals, r²SCAN+rVV10's energy from the gas was off by 0.38 eV on average (70% of their mean size), and too low in 16. Against seven measured activation energies of eliminations from silanes, halodisilanes and germanes in the gas, r²SCAN+rVV10 with zero-point terms was off by 0.18 eV on average (8%), and missed our mark on the changes between like reactions (0.28 eV off, or about 100% of their mean size). On those molecules ωB97M-V (7%) and CCSD(T) (5%) met our marks. The highest step of one atom's removal didn't predict the measured activation energies of eight whole etches of Si and SiO₂, and missed our mark. Three of those, all by halogens or their atoms, had a stage for which no path to a stable product was found, and the other five were off by 0.8 eV on average (about 80%). These checks, and any counts of repeated searches, are from calculations in our DFT code, another code. The quickest 26 of 28 steps that were searched afresh in both codes had the same sort of outcome, though in one a search found only a part of the path. Their r²SCAN+rVV10 barriers and other energies differed by a mean 0.018 eV (under 2%), and by at most 0.05 eV but for two reaction energies (0.13 and 0.28 eV), whose searches probably found different products. The other 2 weren't compared.", "In a random 44 steps with a whole barrier, a harder search from another seed moved that by a mean 0.04 eV (3%), and lowered no highest saddle by over 0.05 eV, but in two it found only a barrier 0.3 or 0.5 eV (5 or 48%) higher. Of eight with a partial or stray path, it lowered one by 1.05 eV (75% of those barriers' mean). Of 11 with no barrier, it gave a saddle in one. ", "Energies are electronic ones, extrapolated to no smearing, with no zero-point, thermal or entropy terms and no spin–orbit coupling. They hold for this slab and coverage, and the slab's size wasn't varied for this case."], "reacting_bonds": {"mechanism_searched": "The reacting Ge atom gains OH, and the Si atom from which it parts gains H.", "site_and_mechanism": "directly", "bonds_to_form": ["Ge72–O76", "Si46–H77"], "bonds_to_break": ["O76–H77", "Ge72–Si46"]}, "outcome": "One saddle was found on the path.", "values": [{"quantity": "barrier", "definition": "The energy of the saddle less that of the path's start.", "eV": {"r²SCAN+rVV10": 1.78, "CCSD(T) on a cluster": 2.05, "HSE06-D3(BJ)": 1.81, "rev-vdW-DF2": 1.69, "RPBE": 1.81, "ωB97M-V on a cluster": 1.92}, "agreement": "The slab's 3 methods with dispersion span 0.12 eV, or 7% of r²SCAN+rVV10's value.", "zero_point_term_to_add_eV": {"r²SCAN+rVV10": 0.03}}, {"quantity": "saddle's energy from the gas", "definition": "The energy of the saddle less that of the reactants apart. It's negative where the saddle lies below the gas's level.", "eV": {"r²SCAN+rVV10": 1.66, "CCSD(T) on a cluster": 1.94, "HSE06-D3(BJ)": 1.69, "rev-vdW-DF2": 1.57, "RPBE": 1.87, "ωB97M-V on a cluster": 1.81}, "agreement": "The slab's 3 methods with dispersion agree on the sign, and span 0.12 eV, or 7% of r²SCAN+rVV10's value. RPBE, without dispersion, has the same sign as r²SCAN+rVV10.", "zero_point_term_to_add_eV": {"r²SCAN+rVV10": 0.04}}, {"quantity": "reverse barrier", "definition": "The energy of the saddle less that of the path's end.", "eV": {"r²SCAN+rVV10": 1.48, "CCSD(T) on a cluster": 1.74, "HSE06-D3(BJ)": 1.38, "rev-vdW-DF2": 1.38, "RPBE": 1.59, "ωB97M-V on a cluster": 1.63}, "agreement": "The slab's 3 methods with dispersion span 0.10 eV, or 7% of r²SCAN+rVV10's value.", "zero_point_term_to_add_eV": {"r²SCAN+rVV10": 0.04}}, {"quantity": "largest rise", "definition": "Each method's own largest rise from one state to a later one, between the reactants and the products, among the states that it calculated. In r²SCAN+rVV10 it's from the path's start to the saddle.", "eV": {"r²SCAN+rVV10": 1.78, "CCSD(T) on a cluster": 2.05, "HSE06-D3(BJ)": 1.81, "rev-vdW-DF2": 1.69, "RPBE": 1.87, "ωB97M-V on a cluster": 1.92}, "agreement": "The slab's 3 methods with dispersion span 0.12 eV, or 7% of r²SCAN+rVV10's value.", "zero_point_term_to_add_eV": {"r²SCAN+rVV10": 0.03}}, {"quantity": "adsorption energy", "definition": "The energy of the path's start less that of the reactants apart. It's negative where the gas binds, before it reacts. Only places near the reacting sites were searched.", "eV": {"r²SCAN+rVV10": -0.12, "CCSD(T) on a cluster": -0.1, "HSE06-D3(BJ)": -0.12, "rev-vdW-DF2": -0.11, "RPBE": 0.05, "ωB97M-V on a cluster": -0.11}, "agreement": "The slab's 3 methods with dispersion agree on the sign, and span 0.01 eV, or 8% of r²SCAN+rVV10's value. RPBE, without dispersion, has the opposite sign to r²SCAN+rVV10.", "zero_point_term_to_add_eV": {"r²SCAN+rVV10": 0.01}}, {"quantity": "reaction energy", "definition": "The energy of the products apart less that of the reactants apart. It's negative where the step releases energy. The surface after was relaxed from this path's end, and may not be in its lowest form.", "eV": {"r²SCAN+rVV10": 0.38, "CCSD(T) on a cluster": 0.44, "HSE06-D3(BJ)": 0.58, "rev-vdW-DF2": 0.41, "RPBE": 0.18, "ωB97M-V on a cluster": 0.41}, "agreement": "The slab's 3 methods with dispersion agree on the sign, and span 0.20 eV, or 53% of r²SCAN+rVV10's value. RPBE, without dispersion, has the same sign as r²SCAN+rVV10.", "zero_point_term_to_add_eV": {"r²SCAN+rVV10": -0.01}}, {"quantity": "reaction energy before anything leaves", "definition": "The energy of the path's end less that of the reactants apart.", "eV": {"r²SCAN+rVV10": 0.18, "CCSD(T) on a cluster": 0.21, "HSE06-D3(BJ)": 0.32, "rev-vdW-DF2": 0.2, "RPBE": 0.28, "ωB97M-V on a cluster": 0.17}, "agreement": "The slab's 3 methods with dispersion agree on the sign, and span 0.14 eV, or 78% of r²SCAN+rVV10's value. RPBE, without dispersion, has the same sign as r²SCAN+rVV10.", "zero_point_term_to_add_eV": {"r²SCAN+rVV10": 0.0}}, {"quantity": "desorption energy of what leaves", "definition": "The energy of the products apart less that of the path's end. It includes the surface's relaxation afterwards, and no barrier to it was searched for.", "eV": {"r²SCAN+rVV10": 0.2, "CCSD(T) on a cluster": 0.24, "HSE06-D3(BJ)": 0.26, "rev-vdW-DF2": 0.21, "RPBE": -0.1, "ωB97M-V on a cluster": 0.24}, "agreement": "The slab's 3 methods with dispersion agree on the sign, and span 0.06 eV, or 30% of r²SCAN+rVV10's value. RPBE, without dispersion, has the opposite sign to r²SCAN+rVV10.", "zero_point_term_to_add_eV": {"r²SCAN+rVV10": -0.01}}], "rate_constants": {"about": "log₁₀ of rates in s⁻¹ over one saddle at one site, by harmonic transition-state theory. Each takes its method's energies, and r²SCAN+rVV10's quantum vibrations of the atoms that the zero-point terms cover, with those under 50 cm⁻¹ raised to that. The spread is that of the methods with dispersion. It isn't the whole error, since tunnelling, other paths, anharmonic motion and the other atoms' entropy are left out. None is given where a barrier is too low for the theory, or from a molecule that the method binds by under 3kT. They haven't been checked against measurements, and aren't rates of growth or etching.", "tables": [{"of": "From the gas over the saddle. It's for a free site and an ideal gas at 1 Torr, and holds while adsorbed molecules mostly desorb again. None is given where they would mostly fill the site.", "rates": [{"celsius": 25, "log10_per_second": {"r²SCAN+rVV10": -26.4, "CCSD(T) on a cluster": -31.2, "HSE06-D3(BJ)": -27.0, "rev-vdW-DF2": -25.0, "RPBE": -29.9, "ωB97M-V on a cluster": -28.9}, "spread_in_decades": 6.2}, {"celsius": 250, "log10_per_second": {"r²SCAN+rVV10": -14.2, "CCSD(T) on a cluster": -16.9, "HSE06-D3(BJ)": -14.5, "rev-vdW-DF2": -13.4, "RPBE": -16.2, "ωB97M-V on a cluster": -15.6}, "spread_in_decades": 3.5}, {"celsius": 600, "log10_per_second": {"r²SCAN+rVV10": -7.6, "CCSD(T) on a cluster": -9.2, "HSE06-D3(BJ)": -7.8, "rev-vdW-DF2": -7.1, "RPBE": -8.8, "ωB97M-V on a cluster": -8.4}, "spread_in_decades": 2.1}]}, {"of": "From the path's start over the saddle. The molecule can desorb instead, so this doesn't rank gases by how readily they react.", "rates": [{"celsius": 25, "log10_per_second": {"r²SCAN+rVV10": -20.4, "CCSD(T) on a cluster": -24.9, "HSE06-D3(BJ)": -21.0, "rev-vdW-DF2": -18.9, "RPBE": null, "ωB97M-V on a cluster": -22.7}, "spread_in_decades": 6.0}]}, {"of": "Backwards from the path's end over the saddle. The molecule can desorb instead, so this doesn't rank gases by how readily they react.", "rates": [{"celsius": 25, "log10_per_second": {"r²SCAN+rVV10": -14.1, "CCSD(T) on a cluster": -18.4, "HSE06-D3(BJ)": -12.3, "rev-vdW-DF2": -12.3, "RPBE": null, "ωB97M-V on a cluster": -16.6}, "spread_in_decades": 6.1}, {"celsius": 250, "log10_per_second": {"r²SCAN+rVV10": -3.0, "CCSD(T) on a cluster": -5.5, "HSE06-D3(BJ)": -2.0, "rev-vdW-DF2": -2.0, "RPBE": null, "ωB97M-V on a cluster": -4.5}, "spread_in_decades": 3.5}, {"celsius": 600, "log10_per_second": {"r²SCAN+rVV10": null, "CCSD(T) on a cluster": null, "HSE06-D3(BJ)": 3.4, "rev-vdW-DF2": null, "RPBE": null, "ωB97M-V on a cluster": 1.9}}]}]}, "notes": ["A separate search over sites and conformers found no product of this equation alone that lies more than 0.05 eV below this path's."], "states": {"about": "All of these are r²SCAN+rVV10's, unless a key names another method. An atom's number is its place in the cell, and a bonded neighbour is any atom within about 1.3 times the sum of the covalent radii, which at a saddle can be a mere contact. Energies count from the surface before the step, with any arriving gas far away. An imaginary wavenumber is from DFT's curvature along a direction that the optimiser's model gave, so its size is roughly a lower limit. Stiff vibrations are the harmonic ones above 1300 cm⁻¹, of the atoms around the reacting bonds alone. A slab's gap and edges are those of the whole thin slab at its k-points, surface states and underside included, so they aren't the material's own. Those points omit Γ, so they can overstate even the slab's gap, and serve only to compare states. Where a molecule has no bound empty level, its LUMO is a state of its box. The dipole is the whole cell's, and is positive where its positive end is on top. Bader's charges are left out where their basins were doubtful, and on a slab with covalent bonds between like atoms, where their signs can mislead. Hirshfeld's are on another scale, and are usually several times smaller. ", "in_order": [{"state": "the surface before the step", "is": "a minimum", "lengths_Å": {"Ge72–Si46": 2.38}, "stiff_vibrations_per_cm": [2116, 2134, 2135], "bonded_neighbours_Å": {"Si46": "Si43 2.35, Si37 2.35, Si45 2.35, Ge72 2.38", "Ge72": "H73 1.53, H75 1.53, H74 1.53, Si46 2.38"}, "hirshfeld_charges_e": {"Si46": 0.01, "Ge72": 0.17}, "gap_eV": {"r²SCAN+rVV10": 1.43, "HSE06-D3(BJ)": 1.85}, "band_edges_from_the_vacuum_eV": {"r²SCAN+rVV10": {"highest_filled": -5.06, "lowest_empty": -3.62}, "HSE06-D3(BJ)": {"highest_filled": -5.29, "lowest_empty": -3.43}}, "dipole_e_Å": 0.0}, {"state": "the arriving gas", "is": "a molecule of H₂O", "lengths_Å": {"O76–H77": 0.96}, "stiff_vibrations_per_cm": [1629, 3778, 3882], "bonded_neighbours_Å": {"O76": "H77 0.96, H78 0.96", "H77": "O76 0.96"}, "hirshfeld_charges_e": {"O76": -0.31, "H77": 0.15}, "homo_lumo_gap_eV": {"r²SCAN+rVV10": 7.19, "HSE06-D3(BJ)": 7.95}}, {"state": "the path's start", "is": "a minimum", "energy_eV": -0.12, "lengths_Å": {"Ge72–O76": 3.99, "Si46–H77": 5.71, "O76–H77": 0.96, "Ge72–Si46": 2.39}, "stiff_vibrations_per_cm": [1618, 2105, 2126, 2140, 3756, 3857], "bonded_neighbours_Å": {"Si46": "Si43 2.35, Si45 2.35, Si37 2.35, Ge72 2.39", "Ge72": "H73 1.53, H75 1.53, H74 1.53, Si46 2.39", "O76": "H78 0.96, H77 0.96", "H77": "O76 0.96"}, "hirshfeld_charges_e": {"Si46": 0.01, "Ge72": 0.18, "O76": -0.29, "H77": 0.14}, "gap_eV": {"r²SCAN+rVV10": 1.43, "HSE06-D3(BJ)": 1.85}, "dipole_e_Å": -0.12}, {"state": "the saddle", "is": "a saddle", "energy_eV": 1.66, "lengths_Å": {"Ge72–O76": 2.02, "Si46–H77": 2.15, "O76–H77": 1.03, "Ge72–Si46": 3.12}, "angles_deg": {"H77–O76–Ge72": 94, "Si46–Ge72–O76": 70, "O76–H77–Si46": 148, "Ge72–Si46–H77": 48}, "stiff_vibrations_per_cm": [1485, 2102, 2162, 2211, 2578, 3619], "bonded_neighbours_Å": {"Si46": "Si43 2.35, Si37 2.35, Si45 2.36", "Ge72": "H73 1.51, H75 1.52, H74 1.54, O76 2.02", "O76": "H78 0.97, H77 1.03, Ge72 2.02", "H77": "O76 1.03"}, "hirshfeld_charges_e": {"Si46": -0.08, "Ge72": 0.35, "O76": -0.16, "H77": 0.09}, "gap_eV": {"r²SCAN+rVV10": 1.43, "HSE06-D3(BJ)": 1.85}, "dipole_e_Å": 0.48}, {"state": "the path's end", "is": "a minimum", "energy_eV": 0.18, "lengths_Å": {"Ge72–O76": 1.79, "Si46–H77": 1.49, "O76–H77": 2.71, "Ge72–Si46": 4.57}, "stiff_vibrations_per_cm": [2127, 2134, 2179, 2186, 3805], "bonded_neighbours_Å": {"Si46": "H77 1.49, Si43 2.34, Si45 2.35, Si37 2.35", "Ge72": "H73 1.52, H75 1.53, H74 1.53, O76 1.79", "O76": "H78 0.96, Ge72 1.79", "H77": "Si46 1.49"}, "hirshfeld_charges_e": {"Si46": 0.07, "Ge72": 0.37, "O76": -0.31, "H77": -0.06}, "gap_eV": {"r²SCAN+rVV10": 1.43, "HSE06-D3(BJ)": 1.85}, "dipole_e_Å": 0.15}, {"state": "the surface after the step", "is": "a minimum", "lengths_Å": {"Si46–H77": 1.49}, "stiff_vibrations_per_cm": [2148], "bonded_neighbours_Å": {"Si46": "H77 1.49, Si43 2.35, Si45 2.35, Si37 2.35", "H77": "Si46 1.49"}, "hirshfeld_charges_e": {"Si46": 0.06, "H77": -0.07}, "gap_eV": {"r²SCAN+rVV10": 1.43, "HSE06-D3(BJ)": 1.85}, "band_edges_from_the_vacuum_eV": {"r²SCAN+rVV10": {"highest_filled": -5.05, "lowest_empty": -3.62}, "HSE06-D3(BJ)": {"highest_filled": -5.3, "lowest_empty": -3.45}}, "dipole_e_Å": 0.0}, {"state": "the leaving gas", "is": "a molecule of GeH₄O", "lengths_Å": {"Ge72–O76": 1.79}, "stiff_vibrations_per_cm": [2127, 2131, 2188, 3818], "bonded_neighbours_Å": {"Ge72": "H73 1.52, H74 1.53, H75 1.53, O76 1.79", "O76": "H78 0.96, Ge72 1.79"}, "hirshfeld_charges_e": {"Ge72": 0.37, "O76": -0.33}, "homo_lumo_gap_eV": {"r²SCAN+rVV10": 6.52, "HSE06-D3(BJ)": 7.24}}]}, "structures": {"about": "Positions in Å of the reacting groups and the atoms that hold them, with the vacuum along +z. The minima and saddles are r²SCAN+rVV10's. The slab is periodic in its plane, so two bonded atoms may be printed a cell apart.", "the path's start": "Si37 5.76 5.54 13.77; Si43 1.92 5.55 13.76; Si45 3.85 2.22 13.76; Si46 3.84 4.43 14.54; Ge72 3.79 4.40 16.93; H73 2.61 5.19 17.47; H74 3.67 2.95 17.42; H75 5.08 4.98 17.50; O76 0.41 2.56 17.94; H77 -0.26 1.93 17.63; H78 1.24 2.07 17.86", "the saddle": "Si37 5.73 5.53 13.78; Si43 1.96 5.53 13.79; Si45 3.84 2.28 13.74; Si46 3.84 4.44 14.68; Ge72 4.46 5.04 17.68; H73 3.22 5.90 17.61; H74 4.80 4.70 19.14; H75 5.72 5.52 16.99; O76 3.95 3.10 17.44; H77 3.76 3.20 16.44; H78 4.70 2.48 17.52", "the path's end": "Si37 5.77 5.55 13.78; Si43 1.92 5.55 13.75; Si45 3.85 2.22 13.78; Si46 3.84 4.44 14.53; Ge72 5.80 4.84 18.64; H73 4.45 5.53 18.51; H74 6.12 4.47 20.09; H75 6.92 5.70 18.06; O76 5.62 3.34 17.68; H77 3.80 4.47 16.02; H78 6.44 2.83 17.67"}, "run_times": ["relaxations with the learned potential PET-MAD and D3(BJ) (75 atoms): 32 s on 8 vCPUs (AMD EPYC).", "search for the step's paths with the learned potential PET-MAD and D3(BJ) (78 atoms): 2,703 s on 16 vCPUs (AMD EPYC).", "starts for a second search with the learned potential PET-MAD and D3(BJ) (78 atoms): 256 s on 8 vCPUs (AMD EPYC).", "searches for saddles and their ends with a learned potential, and not DFT (78 atoms): 92 s on one shared H100.", "single points on a second search's paths with the learned potential PET-MAD and D3(BJ) (78 atoms): 53 s on 4 vCPUs (Intel Xeon).", "search for the lowest product with the learned potential PET-MAD and D3(BJ) (78 atoms): 124 s on 16 vCPUs (AMD EPYC).", "first guesses at the step's saddles with the learned potential PET-MAD and D3(BJ) (78 atoms): 162 s on 16 vCPUs (Intel Xeon).", "relaxations with a learned potential, and not DFT (72 atoms): 8 s on one shared H100.", "checks of the proposed structures with the learned potential PET-MAD and D3(BJ) (78 atoms): 32 s on 8 vCPUs (AMD EPYC).", "single points of a molecule or a capped cluster in HSE06-D3(BJ), ωB97M-V, r²SCAN+rVV10, in a triple-zeta basis, in PySCF, 7 runs (3 to 20 atoms): 12 to 203 s each on 8 vCPUs (AMD EPYC, Intel Xeon).", "CCSD(T) of a molecule or a capped cluster in a triple-zeta basis, with MP2 in a quadruple-zeta one, in PySCF, 4 runs (3 to 17 atoms): 6 to 222 s each on 8 vCPUs (AMD EPYC).", "CCSD(T) of a molecule or a capped cluster in a triple-zeta basis, with MP2 in a quadruple-zeta one, in PySCF, 3 runs (20 atoms): 264 to 353 s each on 16 vCPUs (AMD EPYC)."]}